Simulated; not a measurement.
{"formula": "Rh4Zn3As", "space_group": "P4/mmm", "property": "Bader charges", "method": {"name": "r²SCAN, with Bader's analysis of the density", "program": "our DFT code", "known_error": "In our tests on over 100 crystals, our DFT code's and VASP's mean charges of an element differed by 0.01 e in the median, and by about 0.3 e at most, in perchlorates, where our DFT code's match a calculation with all the electrons."}, "notes": ["Sites are numbered by element in the order of the structure's list, and are given only where an element's atoms differ by 0.05 e or more.", "A Bader charge is not an oxidation state: in a salt it's usually smaller, and in an alloy it also counts how the atoms share the space.", "Our own script averages the atoms' charges, and gives any maximum of the density on a bond between two like atoms of a non-metal or metalloid to those atoms.", "Electrons between the atoms, as in an electride, count as an atom's unless the density has a maximum there."], "values": {"mean_charges_e": {"Rh": -0.42, "Zn": 0.51, "As": 0.13}, "charges_of_unlike_sites_e": {"Zn1": 0.5, "Zn2": 0.57, "Zn3": 0.47}, "mean_basin_volumes_Å3": {"Rh": 15.7, "Zn": 10.4, "As": 13.4}}, "structure": {"cell": {"a": 4.233, "c": 5.99}, "sites": [["Rh", "4i", 0, 0.5, 0.2583], ["Zn", "1a", 0, 0, 0], ["Zn", "1b", 0, 0, 0.5], ["Zn", "1c", 0.5, 0.5, 0], ["As", "1d", 0.5, 0.5, 0.5]], "relaxed_in": "r²SCAN", "starting_structure": "a calculated one from the Alexandria database"}, "ground_state": {"method": "r²SCAN", "program": "our DFT code", "energy_above_hull_meV_per_atom": 33, "magnetic_order": "none"}, "run_times": {"this_property": ["Our DFT code, r²SCAN single point with Bader charges (8 atoms, 810 k-points): 19 s on 4 vCPUs (AMD EPYC)."]}}